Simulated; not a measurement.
{"series": "Core levels after adsorption of CO on bare HfO₂", "what_changes": "its form and face", "about": "These values are gathered from the members' own records, and the series may have further members that aren't given here. A pair of members is compared in the methods that have both. The methods disagree on it if two put it in opposite orders, each by more than any stated margin, and it's otherwise too close to tell if one is within that margin. Signs are counted likewise. A percentage is null where the mean size is within the margin. Agreement between methods doesn't show that they're right.", "quantities": [{"quantity": "C 1s binding energy from the clean face's vacuum level, in eV", "methods_and_checks": ["Plane-wave PAW DFT in VASP 6.6.1, as the difference of total energies with and without a core hole, corrected on a surface for the hole's periodic images. Each functional takes the same structure, which r²SCAN+rVV10 in our DFT code relaxed, mostly from a learned potential's proposal. Each element's binding energies are tied to one measured line, so the functionals' agreement on their size shows little, and it's their changes between members that test them. The runs have a frozen core, and on our test molecules r²SCAN's 2p shifts of Al, Si, P and S were on average 6 to 7% larger than all-electron PySCF's, by up to 0.6 eV, and some metals' were off by as large a share or more. A small shift whose initial- and final-state parts nearly cancel can be off by a larger one. A member with unlike atoms of an element gives the sort that its note names. Unless the quantity names an element, that atom can be of another element from one member to the next, as the one that binds comes first. Outside metals each face has its own zero, its vacuum level, so a change of binding energy between faces includes that of their potentials, and spectra wouldn't show it as it stands. Members can differ in their site and coverage, and their own records have the known errors."], "members": [{"member": "bare monoclinic HfO₂(-111)", "note": "1s of C in CO, bonded to O, and to Hf of the surface; its own record has a doubt; its sort is unchecked against measurements. Its energy was slow to settle, probably as electrons drifted into a level that the hole pulls down, so every functional's value may include some or all of that transfer. Its values, but for PBEsol's, are from a second start, which stops sooner, with less transfer of electrons, and where a transfer is real the first may be the better.", "HSE06": 294.74, "PBEsol": 293.74}, {"member": "bare monoclinic HfO₂(001)", "note": "1s of C in CO, bonded to O, and to O and Hf of the surface; its own record has a doubt; its sort is unchecked against measurements. Its energy was slow to settle, probably as electrons drifted into a level that the hole pulls down, so every functional's value may include some or all of that transfer.", "r²SCAN": 293.17, "HSE06": 293.49, "PBEsol": 293.12}]}, {"quantity": "shift from free CO's C bonded to O, in eV", "methods_and_checks": ["Plane-wave PAW DFT in VASP 6.6.1, as the difference of total energies with and without a core hole, corrected on a surface for the hole's periodic images. Each functional takes the same structure, which r²SCAN+rVV10 in our DFT code relaxed, mostly from a learned potential's proposal. Each element's binding energies are tied to one measured line, so the functionals' agreement on their size shows little, and it's their changes between members that test them. The runs have a frozen core, and on our test molecules r²SCAN's 2p shifts of Al, Si, P and S were on average 6 to 7% larger than all-electron PySCF's, by up to 0.6 eV, and some metals' were off by as large a share or more. A small shift whose initial- and final-state parts nearly cancel can be off by a larger one. A member with unlike atoms of an element gives the sort that its note names. Unless the quantity names an element, that atom can be of another element from one member to the next, as the one that binds comes first. Outside metals each face has its own zero, its vacuum level, so a change of binding energy between faces includes that of their potentials, and spectra wouldn't show it as it stands. Members can differ in their site and coverage, and their own records have the known errors."], "members": [{"member": "bare monoclinic HfO₂(-111)", "note": "1s of C in CO, bonded to O, and to Hf of the surface; counted from free CO's C bonded to O; its own record has a doubt; its sort is unchecked against measurements. Its energy was slow to settle, probably as electrons drifted into a level that the hole pulls down, so every functional's value may include some or all of that transfer. Its values, but for PBEsol's, are from a second start, which stops sooner, with less transfer of electrons, and where a transfer is real the first may be the better.", "HSE06": -1.78, "PBEsol": -2.65}, {"member": "bare monoclinic HfO₂(001)", "note": "1s of C in CO, bonded to O, and to O and Hf of the surface; counted from free CO's C bonded to O; its own record has a doubt; its sort is unchecked against measurements. Its energy was slow to settle, probably as electrons drifted into a level that the hole pulls down, so every functional's value may include some or all of that transfer.", "r²SCAN": -3.17, "HSE06": -3.03, "PBEsol": -3.27}]}, {"quantity": "O 1s binding energy from the clean face's vacuum level, in eV", "methods_and_checks": ["Plane-wave PAW DFT in VASP 6.6.1, as the difference of total energies with and without a core hole, corrected on a surface for the hole's periodic images. Each functional takes the same structure, which r²SCAN+rVV10 in our DFT code relaxed, mostly from a learned potential's proposal. Each element's binding energies are tied to one measured line, so the functionals' agreement on their size shows little, and it's their changes between members that test them. The runs have a frozen core, and on our test molecules r²SCAN's 2p shifts of Al, Si, P and S were on average 6 to 7% larger than all-electron PySCF's, by up to 0.6 eV, and some metals' were off by as large a share or more. A small shift whose initial- and final-state parts nearly cancel can be off by a larger one. A member with unlike atoms of an element gives the sort that its note names. Unless the quantity names an element, that atom can be of another element from one member to the next, as the one that binds comes first. Outside metals each face has its own zero, its vacuum level, so a change of binding energy between faces includes that of their potentials, and spectra wouldn't show it as it stands. Members can differ in their site and coverage, and their own records have the known errors."], "members": [{"member": "bare monoclinic HfO₂(-111)", "note": "1s of O in CO, bonded to C; its own record has a doubt; its sort is unchecked against measurements. Its energy was slow to settle, probably as electrons drifted into a level that the hole pulls down, so every functional's value may include some or all of that transfer.", "r²SCAN": 540.75, "HSE06": 541.09, "PBEsol": 540.61}, {"member": "bare monoclinic HfO₂(001)", "note": "1s of O in CO, bonded to C, and to Hf of the surface; its sort is unchecked against measurements", "r²SCAN": 538.0, "HSE06": 537.99, "PBEsol": 538.06}], "agreement": {"margin": 0.1, "all methods": {"on_each_member's_sign": {"agree": 2, "disagree": 0}, "on_each_pair's_order": {"agree": 1, "disagree": 0}}, "HSE06 against r²SCAN": {"on_each_member's_sign": {"agree": 2, "disagree": 0}, "on_each_pair's_order": {"agree": 1, "disagree": 0}, "mean_difference": 0.165, "mean_absolute_difference_as_percent_of_the_mean_size": 0.0, "mean_absolute_difference_in_changes_between_members_as_percent_of_their_mean_size": 12.7}, "PBEsol against r²SCAN": {"on_each_member's_sign": {"agree": 2, "disagree": 0}, "on_each_pair's_order": {"agree": 1, "disagree": 0}, "mean_difference": -0.04, "mean_absolute_difference_as_percent_of_the_mean_size": 0.0, "mean_absolute_difference_in_changes_between_members_as_percent_of_their_mean_size": 7.3}}}, {"quantity": "shift from free CO's O bonded to C, in eV", "methods_and_checks": ["Plane-wave PAW DFT in VASP 6.6.1, as the difference of total energies with and without a core hole, corrected on a surface for the hole's periodic images. Each functional takes the same structure, which r²SCAN+rVV10 in our DFT code relaxed, mostly from a learned potential's proposal. Each element's binding energies are tied to one measured line, so the functionals' agreement on their size shows little, and it's their changes between members that test them. The runs have a frozen core, and on our test molecules r²SCAN's 2p shifts of Al, Si, P and S were on average 6 to 7% larger than all-electron PySCF's, by up to 0.6 eV, and some metals' were off by as large a share or more. A small shift whose initial- and final-state parts nearly cancel can be off by a larger one. A member with unlike atoms of an element gives the sort that its note names. Unless the quantity names an element, that atom can be of another element from one member to the next, as the one that binds comes first. Outside metals each face has its own zero, its vacuum level, so a change of binding energy between faces includes that of their potentials, and spectra wouldn't show it as it stands. Members can differ in their site and coverage, and their own records have the known errors."], "members": [{"member": "bare monoclinic HfO₂(-111)", "note": "1s of O in CO, bonded to C; counted from free CO's O bonded to C; its own record has a doubt; its sort is unchecked against measurements. Its energy was slow to settle, probably as electrons drifted into a level that the hole pulls down, so every functional's value may include some or all of that transfer.", "r²SCAN": -1.9, "HSE06": -1.52, "PBEsol": -2.13}, {"member": "bare monoclinic HfO₂(001)", "note": "1s of O in CO, bonded to C, and to Hf of the surface; counted from free CO's O bonded to C; its sort is unchecked against measurements", "r²SCAN": -4.66, "HSE06": -4.61, "PBEsol": -4.69}], "agreement": {"margin": 0.1, "all methods": {"on_each_member's_sign": {"agree": 2, "disagree": 0}, "on_each_pair's_order": {"agree": 1, "disagree": 0}}, "HSE06 against r²SCAN": {"on_each_member's_sign": {"agree": 2, "disagree": 0}, "on_each_pair's_order": {"agree": 1, "disagree": 0}, "mean_difference": 0.215, "mean_absolute_difference_as_percent_of_the_mean_size": 6.6, "mean_absolute_difference_in_changes_between_members_as_percent_of_their_mean_size": 12.0}, "PBEsol against r²SCAN": {"on_each_member's_sign": {"agree": 2, "disagree": 0}, "on_each_pair's_order": {"agree": 1, "disagree": 0}, "mean_difference": -0.13, "mean_absolute_difference_as_percent_of_the_mean_size": 4.0, "mean_absolute_difference_in_changes_between_members_as_percent_of_their_mean_size": 7.2}}}, {"quantity": "shift from the substrate's own line, of a surface atom that the species has changed, in eV", "methods_and_checks": ["Plane-wave PAW DFT in VASP 6.6.1, as the difference of total energies with and without a core hole, corrected on a surface for the hole's periodic images. Each functional takes the same structure, which r²SCAN+rVV10 in our DFT code relaxed, mostly from a learned potential's proposal. Each element's binding energies are tied to one measured line, so the functionals' agreement on their size shows little, and it's their changes between members that test them. The runs have a frozen core, and on our test molecules r²SCAN's 2p shifts of Al, Si, P and S were on average 6 to 7% larger than all-electron PySCF's, by up to 0.6 eV, and some metals' were off by as large a share or more. A small shift whose initial- and final-state parts nearly cancel can be off by a larger one. A member with unlike atoms of an element gives the sort that its note names. Unless the quantity names an element, that atom can be of another element from one member to the next, as the one that binds comes first. Outside metals each face has its own zero, its vacuum level, so a change of binding energy between faces includes that of their potentials, and spectra wouldn't show it as it stands. Members can differ in their site and coverage, and their own records have the known errors."], "members": [{"member": "bare monoclinic HfO₂(-111)", "note": "4f7/2 of surface Hf bonded to 6 O, and to C of the species; its sort is unchecked against measurements", "r²SCAN": 0.26, "HSE06": 0.29, "PBEsol": 0.24}, {"member": "bare monoclinic HfO₂(001)", "note": "4f7/2 of surface Hf bonded to 4 O, and to O of the species; its sort is unchecked against measurements", "r²SCAN": 0.08, "HSE06": 0.1, "PBEsol": 0.11}], "agreement": {"margin": 0.1, "all methods": {"on_each_member's_sign": {"agree": 1, "disagree": 0, "too_close_to_tell": 1}, "on_each_pair's_order": {"agree": 1, "disagree": 0}}, "HSE06 against r²SCAN": {"on_each_member's_sign": {"agree": 1, "disagree": 0, "too_close_to_tell": 1}, "on_each_pair's_order": {"agree": 1, "disagree": 0}, "mean_difference": 0.025, "mean_absolute_difference_as_percent_of_the_mean_size": 14.7, "mean_absolute_difference_in_changes_between_members_as_percent_of_their_mean_size": 5.6}, "PBEsol against r²SCAN": {"on_each_member's_sign": {"agree": 1, "disagree": 0, "too_close_to_tell": 1}, "on_each_pair's_order": {"agree": 1, "disagree": 0}, "mean_difference": 0.005, "mean_absolute_difference_as_percent_of_the_mean_size": 14.7, "mean_absolute_difference_in_changes_between_members_as_percent_of_their_mean_size": 27.8}}}]}